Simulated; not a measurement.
{"formula": "TaCoRhCu", "space_group": "Pmmm", "property": "plasma frequency and Fermi velocity", "method": {"name": "r²SCAN", "program": "The DFT code and BoltzTraP2 26.3.1", "known_error": "In our tests on 28 metals, its plasma frequencies missed the measured ones by 13% in the median and were mostly too high, most of all in the magnets Fe and FeSn, at 1.7 and 2.6 times the measured."}, "notes": ["BoltzTraP2 interpolated the bands from 595 irreducible k-points. The sums over the Fermi surface are at 300 K, without spin–orbit coupling. The plasma frequency is Drude's, unscreened. All electrons are taken to have one mean free path λ, which isn't calculated. Correlations that make electrons heavier are left out.", "The remaining notes are on the crystal's structure and ground state.", "r²SCAN puts the magnetic metals Cr, Fe and Co too low in energy beside many of their compounds, so one that has been made can seem unstable, most of all where that element is among its competing phases."], "values": {"plasma_frequency_eV": 3.15, "rms_fermi_velocity_1e5_m_per_s": 5.53, "resistivity_times_mean_free_path_1e-16_ohm_m2": 29.9, "lowest_plasma_frequency_eV": 2.88, "highest_plasma_frequency_eV": 3.31, "resistivity_times_mean_free_path_along_best_axis_1e-16_ohm_m2": 27.4, "resistivity_times_mean_free_path_along_worst_axis_1e-16_ohm_m2": 33.5}, "structure": {"cell": {"a": 3.469, "b": 3.824, "c": 3.938}, "sites": [["Ta", "1a", 0, 0, 0], ["Co", "1f", 0.5, 0.5, 0], ["Rh", "1d", 0.5, 0, 0.5], ["Cu", "1g", 0, 0.5, 0.5]], "relaxed_in": "r²SCAN", "starting_structure": "a calculated one from the Alexandria database"}, "ground_state": {"method": "r²SCAN", "program": "dft", "energy_above_hull_meV_per_atom": 69, "magnetic_order": "none"}, "notes_on_the_results": {"notes": ["The plasma frequency is 3.31 eV along c, 3.23 along b and 2.88 along a, with a root mean square of 3.15. On their own k-mesh, these sums have 0.16 states per eV and atom at the Fermi level.", "The resistivity times λ is 27.4 × 10⁻¹⁶ Ω m² along c, 29.5 along b and 33.5 along a, with a harmonic mean of 29.9."]}, "run_times": {"this_property": ["r²SCAN single point with band energies, 3 runs (4 atoms, 784 k-points): from 12 s (bands at 244 k-points) to 14 s (bands at 595 k-points) on 4 vCPUs (AMD EPYC), summing to 38 s.", "BoltzTraP2, band interpolation and Boltzmann transport, 2 runs (4 atoms, 5 bands): 8 s (244 irreducible k-points) and 11 s (595 irreducible k-points) on 4 vCPUs (AMD EPYC).", "Together these used 3.8 vCPU-minutes."]}}